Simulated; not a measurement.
{"formula": "ScNi4Zn", "space_group": "F-43m", "property": "Bader charges", "method": {"name": "r²SCAN, with Bader's analysis of the density", "program": "our DFT code", "known_error": "In our tests on over 100 crystals, our DFT code's and VASP's mean charges of an element differed by 0.01 e in the median, and by about 0.3 e at most, in perchlorates, where our DFT code's match a calculation with all the electrons."}, "notes": ["A Bader charge is not an oxidation state: in a salt it's usually smaller, and in an alloy it also counts how the atoms share the space.", "Our own script averages the atoms' charges, and gives any maximum of the density on a bond between two like atoms of a non-metal or metalloid to those atoms.", "Electrons between the atoms, as in an electride, count as an atom's unless the density has a maximum there."], "structure": {"cell": {"a": 6.689}, "sites": [["Sc", "4a", 0, 0, 0], ["Ni", "16e", 0.6241, 0.6241, 0.6241], ["Zn", "4c", 0.25, 0.25, 0.25]], "relaxed_in": "r²SCAN", "starting_structure": "a calculated one, made by putting other elements into a structure from the Materials Project or the Crystallography Open Database and relaxing it with the learned potential PET-OMat"}, "values": {"mean_charges_e": {"Sc": 1.58, "Ni": -0.43, "Zn": 0.15}, "mean_basin_volumes_Å3": {"Sc": 10.1, "Ni": 12.8, "Zn": 13.4}}, "ground_state": {"method": "r²SCAN", "program": "our DFT code", "energy_above_hull_meV_per_atom": 0, "magnetic_order": "none"}, "run_times": {"this_property": ["Our DFT code, r²SCAN single point with Bader charges (6 atoms, 11×11×11 k-mesh): 16 s on 4 vCPUs (AMD EPYC)."]}}